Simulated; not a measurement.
{"formula": "CaB4O7", "space_group": "P2_1/c", "property": "relaxed structure and ground state", "method": {"name": "SCAN", "program": "VASP 6.6.1", "in_general": "The crystal is relaxed with density functional theory in VASP, a plane-wave PAW code, using SCAN, a meta-GGA functional, with spin. DFT starts from a learned potential's guess (PET-MAD or PET-OMat) where that lies near the starting structure, and from the starting structure too where the guess goes far. A few collinear magnetic orders are tried wherever a moment survives, and the relaxation keeps the starting symmetry unless such an order lowers it. All this is at 0 K, for perfectly ordered crystals, without zero-point energy, spin–orbit coupling, a Hubbard U or long-range dispersion forces. VASP gives the energies, forces and stresses, and our own optimiser moves the atoms and the cell, with the stress corrected for the finite cutoff."}, "structure": {"cell": {"a": 7.79, "b": 9.855, "c": 14.336, "beta": 121.48}, "sites": [["Ca", "4e", 0.0154, 0.1177, 0.3469], ["Ca", "4e", 0.3621, 0.0812, 0.0655], ["B", "4e", 0.081, 0.5683, 0.6795], ["B", "4e", 0.1235, 0.7084, 0.5486], ["B", "4e", 0.2243, 0.1074, 0.8022], ["B", "4e", 0.2248, 0.1801, 0.2087], ["B", "4e", 0.2734, 0.6726, 0.8662], ["B", "4e", 0.2888, 0.5858, 0.0335], ["B", "4e", 0.302, 0.1067, 0.653], ["B", "4e", 0.4354, 0.7072, 0.5403], ["O", "4e", 0.0118, 0.1464, 0.9285], ["O", "4e", 0.0733, 0.0238, 0.8025], ["O", "4e", 0.1199, 0.6535, 0.0418], ["O", "4e", 0.1517, 0.2501, 0.2625], ["O", "4e", 0.1975, 0.0483, 0.1777], ["O", "4e", 0.2164, 0.5771, 0.9142], ["O", "4e", 0.2151, 0.6703, 0.7586], ["O", "4e", 0.258, 0.6361, 0.5369], ["O", "4e", 0.2706, 0.0363, 0.7247], ["O", "4e", 0.3084, 0.0538, 0.5687], ["O", "4e", 0.3184, 0.2472, 0.6634], ["O", "4e", 0.387, 0.7191, 0.4258], ["O", "4e", 0.4006, 0.1099, 0.9111], ["O", "4e", 0.4666, 0.6647, 0.0912]], "relaxed_in": "SCAN", "starting_structure": "a measured one from the Crystallography Open Database", "before_relaxation": {"space_group": "P2_1/c", "cell": {"a": 7.85, "b": 9.95, "c": 14.381, "beta": 120.96}, "sites": [["Ca", "4e", 0.0176, 0.1179, 0.3476], ["Ca", "4e", 0.3633, 0.0809, 0.0667], ["B", "4e", 0.083, 0.568, 0.681], ["B", "4e", 0.131, 0.709, 0.551], ["B", "4e", 0.221, 0.108, 0.802], ["B", "4e", 0.224, 0.18, 0.208], ["B", "4e", 0.278, 0.673, 0.869], ["B", "4e", 0.29, 0.586, 0.035], ["B", "4e", 0.303, 0.106, 0.654], ["B", "4e", 0.436, 0.707, 0.541], ["O", "4e", 0.008, 0.147, 0.926], ["O", "4e", 0.069, 0.025, 0.802], ["O", "4e", 0.121, 0.654, 0.044], ["O", "4e", 0.149, 0.25, 0.261], ["O", "4e", 0.197, 0.049, 0.178], ["O", "4e", 0.219, 0.577, 0.916], ["O", "4e", 0.221, 0.668, 0.761], ["O", "4e", 0.259, 0.637, 0.538], ["O", "4e", 0.272, 0.037, 0.725], ["O", "4e", 0.31, 0.054, 0.57], ["O", "4e", 0.317, 0.248, 0.663], ["O", "4e", 0.386, 0.719, 0.426], ["O", "4e", 0.397, 0.11, 0.912], ["O", "4e", 0.471, 0.665, 0.093]]}}, "values": {"volume_Å3_per_atom": 9.78, "density_g_per_cm3": 2.76, "formation_energy_eV_per_atom": -2.83, "band_gap_eV": 6.35, "least_direct_gap_eV": 6.35, "magnetic_order": "none"}, "measured": ["The calculation began from the structure of COD 1531019 (Zayakina and Brovkin, Kristallografiya, 1977)."], "notes_on_the_results": {"notes": ["Relaxed CaB₄O₇: space group P2_1/c, 96 atoms in the primitive cell, 9.78 Å³ per atom, 2.76 g/cm³", "Neighbours: Ca1 has 8 O at 2.34 to 2.85 Å. Ca2 has 8 O (7 at 2.25 to 2.55 and 1 at 3.10 Å) [1 more O at 3.28 Å]. B1, B3, B6 and B8 have 4 O at 1.41 to 1.53 Å. B2, B4, B5 and B7 have 3 O at 1.34 to 1.40 Å. O1 and O13 have 2 B at 1.40 to 1.53 Å (116 to 129° apart) and 2 Ca at 2.40 to 2.61 Å. O2, O4, O5, O6, O11 and O12 have 2 B at 1.35 to 1.51 Å (118 to 137° apart) and 1 Ca at 2.33 to 2.55 Å. O3 and O8 have 2 B (1 at 1.35 to 1.36 and 1 at 1.53 Å) (117 to 120° apart) and 1 Ca at 2.25 to 2.35 Å. O7 and O10 have 2 B at 1.34 to 1.47 Å (125 to 130° apart) and 1 Ca at 2.65 to 2.85 Å. O9 has 2 B at 1.36 and 1.51 Å (122° apart) and 2 Ca at 2.44 and 3.10 Å. O14 has 2 B at 1.41 and 1.42 Å (110° apart). The shortest Ca–B distance is 2.84 Å and Ca–Ca 3.86 Å.", "Formation energy: −2.830 eV per atom, from fcc Ca (space group Fm-3m), α-rhombohedral B (space group R-3m) and O₂ molecules.", "Magnetism: no moments survive from a start with parallel spins.", "Band gap (SCAN): 6.35 eV, direct, at Γ."]}, "run_times": {"this_calculation": ["The learned potential PET-MAD, first guess at the structure, which DFT may not use (96 atoms): 63 s on 4 vCPUs (AMD EPYC).", "VASP, SCAN single point, 2 runs (96 atoms): 15 min (6 k-points, spin-polarised, light settings) and 39 min (24 k-points) on 16 vCPUs (AMD EPYC).", "The learned potential PET-OMat, finite-difference Hessian to precondition DFT's relaxation (96 atoms): 71 s on 4 vCPUs (AMD EPYC).", "VASP, SCAN relaxation (96 atoms, 6 k-points, 11 steps): 75 min on 16 vCPUs (AMD EPYC).", "VASP, SCAN single point with band energies (96 atoms, 12 k-points, bands at 60 k-points): 2.4 h on 16 vCPUs (AMD EPYC).", "Together these used 73 vCPU-hours."]}}